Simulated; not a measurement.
{"formula": "CuScTe2", "space_group": "R3m", "property": "refractive index and optical absorption", "method": {"name": "r²SCAN+rVV10 by independent particles, moved to HSE06's gap, without excitons, local fields, phonons or spin–orbit coupling", "program": "dft", "known_error": "In our tests on 54 crystals with direct gaps over 1.2 eV, it missed the refractive index measured below the gap by 3% on average, while Abbe numbers were about a quarter too high, and absorption near the edge was often only half the measured."}, "notes": ["The onsets share the error of HSE06's gap. In our tests on 80 compounds of Cu or Ag, HSE06 missed the measured gap by 0.35 eV on average, and was usually too narrow.", "The remaining notes are on the crystal's structure and ground state.", "r²SCAN+rVV10 puts Cu's and Ag's filled d levels too high, so such a compound's gap is typically 0.6 to 1.1 eV too narrow, and can close.", "With spin–orbit coupling a gap in r²SCAN+rVV10 is usually too narrow, so it needn't be nearer the real one than the gap without."], "caution": "Some of these results are doubtful; see the notes after them.", "values": {"refractive_index_at_long_wavelengths": 3.32, "electronic_permittivity": 11.0, "refractive_index_at_589_nm": 4.17, "refractive_index_at_589_nm_by_polarisation": {"across c": 4.37, "along c": 3.76}, "birefringence_at_long_wavelengths": 0.066, "birefringence_at_589_nm": 0.612, "abbe_number": null, "onset_of_direct_absorption_at_1_per_μm_eV": 1.51, "onset_above_band_gap_eV": 0.83, "onset_of_direct_absorption_at_10_per_μm_eV": 1.69, "direct_absorption_at_589_nm_per_μm": 24, "efficiency_of_an_ideal_solar_cell_0.5_μm_thick_by_direct_absorption_percent": 10.5}, "structure": {"cell": {"a": 4.172, "c": 20.705}, "sites": [["Cu", "3a", 0, 0, 0], ["Sc", "3a", 0, 0, 0.135], ["Te", "3a", 0, 0, 0.3793], ["Te", "3a", 0, 0, 0.8772]], "relaxed_in": "r²SCAN+rVV10", "starting_structure": "a guess, made by putting other elements into another crystal's structure, and relaxing or resizing it with learned potentials"}, "ground_state": {"method": "r²SCAN+rVV10", "program": "dft", "energy_above_hull_meV_per_atom": 8, "magnetic_order": "none"}, "notes_on_the_results": {"notes": ["Every transition is moved up by 0.63 eV, which makes the least direct gap 1.43 eV, as in HSE06. The band gap in HSE06 is 0.68 eV, and without phonons nothing is absorbed between the two.", "The transition across r²SCAN+rVV10's least direct gap, at Γ, is allowed: its Kane energy 2|p|²/m is 1.22 eV, as a mean over polarisations (1.8 across c and 0.00 along c). That is summed over the 2 transitions within about 0.03 eV of the lowest.", "The polarisations' onsets lie close together: their spread, from where one reaches 1 per μm to where all do, is 0.05 eV.", "Up to 8 eV, the mean ε₂, smoothed, has peaks of 15 at 2.4 eV, 10 at 3.6 eV and 7.6 at 6.5 eV.", "Light of 589 nm lies above the direct gap, so the index there is the real part of a complex one, which we haven't tested and which can change fast with the wavelength. The mean index doesn't rise from 656 nm to 486, where it is 4.15 and 2.73, so it has no Abbe number.", "Sunlight (AM1.5G) offers 61.0 mA/cm² above the band gap of 0.68 eV, of which a film 500 nm thick on a mirror, with no reflection at its front, absorbs 29.3 by direct transitions. With only the radiative loss of a perfect absorber with that gap, a film's efficiency would be 10.5%. With so indirect a gap a real film also absorbs with a phonon's help, as silicon does, and could be far more efficient.", "Spin–orbit coupling, which is left out, narrows the least direct gap by 0.28 eV, and may move the onsets by as much. A solar cell's efficiency could be far from this one."]}, "run_times": {"this_property": ["HSE06 single point with band energies (4 atoms, 196 k-points, bands at 2 k-points): 25 s on 16 vCPUs (AMD EPYC).", "HSE06 single point (4 atoms, 196 k-points): 24 s on 16 vCPUs (AMD EPYC).", "r²SCAN+rVV10 single point with independent-particle optics, 2 runs (4 atoms, 338 k-points): 21 s (1 k-point for the optics, 12 empty bands) and 11 min (25 empty bands) on 4 vCPUs (AMD EPYC).", "Together these used 60 vCPU-minutes."]}}